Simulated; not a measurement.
{"formula": "Hf3FeAl12", "space_group": "P4/mmm", "property": "magnetic moments under pressure", "method": {"name": "r²SCAN, from cells of slightly less and more volume with the shape and atoms relaxed, at 0 K", "program": "dft", "known_error": "In our tests of r²SCAN on three strongly magnetic metals, the net moment's fall with pressure was within 12% of the measured one in two of them, but three times too small in YFe₂, and in 29 crystals whose d ln m/d ln V was 1 or more, another meta-GGA found no magnetic order in half, and typically differed by a factor of two in the rest."}, "notes": ["The values leave out spin–orbit coupling.", "The remaining notes are on the crystal's structure and ground state.", "r²SCAN puts the magnetic metals Cr, Fe and Co too low in energy beside many of their compounds, so one that has been made can seem unstable, most of all where that element is among its competing phases.", "A non-collinear magnetic order, of which none was calculated, may be lower.", "r²SCAN can give a metal moments that are too large, or that the real one lacks, and can choose the wrong order."], "structure": {"cell": {"a": 4.028, "c": 15.836}, "sites": [["Hf", "1a", 0, 0, 0], ["Hf", "2g", 0, 0, 0.258], ["Fe", "1b", 0, 0, 0.5], ["Al", "1c", 0.5, 0.5, 0], ["Al", "1d", 0.5, 0.5, 0.5], ["Al", "2h", 0.5, 0.5, 0.2601], ["Al", "4i", 0, 0.5, 0.1295], ["Al", "4i", 0, 0.5, 0.3914]], "relaxed_in": "r²SCAN", "starting_structure": "a calculated one from the Alexandria database"}, "values": {"log_moment_slope_with_log_volume": 1.91, "hydrostatic_bulk_modulus_GPa": 112}, "ground_state": {"method": "r²SCAN", "program": "dft", "energy_above_hull_meV_per_atom": 63, "magnetic_order": "antiferromagnetic"}, "notes_on_the_results": {"notes": ["With 2% less and more volume (steps of 0.02 in ln V), and the shape and atoms relaxed, in the same magnetic order, the pressure changes by +2.32 and −2.14 GPa, which is a bulk modulus of 112 GPa. Each 1% of volume changes a by 0.32% and c by 0.36%.", "The integral of the spin density's size, which is 0.18 μB per atom, changes by −3.86% when squeezed and by +3.79% when stretched, so d ln m/d ln V is 1.91."]}, "run_times": {"this_property": ["r²SCAN relaxation in a fixed cell, 6 runs (32 atoms, 180 k-points, spin-polarised): from 22 s (1 step) to 2.2 min (3 steps) on 16 vCPUs, summing to 7.7 min."]}}